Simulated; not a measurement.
{"formula": "BaSrZnF6", "space_group": "P-31c", "property": "band gap", "method": {"name": "HSE06, without phonons or spin–orbit coupling, but for the values that name the coupling", "program": "dft"}, "values": {"band_gap_eV": 7.45, "gap_type": "direct", "valence_top_at": "Γ", "conduction_bottom_at": "Γ", "least_direct_gap_eV": 7.45, "band_gap_with_spin_orbit_eV": 7.43}, "structure": {"cell": {"a": 5.899, "c": 10.711}, "sites": [["Ba", "2b", 0, 0, 0], ["Sr", "2c", "1/3", "2/3", 0.25], ["Zn", "2d", "2/3", "1/3", 0.25], ["F", "12i", 0.0457, 0.3807, 0.6427]], "relaxed_in": "r²SCAN", "starting_structure": "a calculated one from the Alexandria database"}, "ground_state": {"method": "r²SCAN", "program": "dft", "energy_above_hull_meV_per_atom": 111, "band_gap_eV": 5.8, "magnetic_order": "none"}, "notes_on_the_results": {"notes": ["The gap with spin–orbit coupling is HSE06's, less the 0.02 eV that the coupling takes from the gap in r²SCAN on this structure."], "on_the_method": {"known_error": "In our tests on 19 halides to which it gave over 6 eV, HSE06 was 2 eV narrower than the measured gap on average."}}, "run_times": {"this_property": ["HSE06 single point (18 atoms, 32 k-points): 14 s on 16 vCPUs (AMD EPYC).", "r²SCAN+SOC single point with band energies (18 atoms, 48 k-points, with a search for the band edges over many further k-points): 17 s on 16 vCPUs (AMD EPYC).", "Together these used 8.3 vCPU-minutes.", "Of these, the runs added for a study of the band edges with spin–orbit coupling (methods run: r²SCAN+SOC) used 4.5 vCPU-minutes.", "A calculation may also rest on runs that weren't added for it."]}}